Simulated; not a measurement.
{"formula": "GaSb", "space_group": "F-43m", "property": "relaxed structure and ground state", "method": {"name": "r²SCAN+D4", "program": "dft", "in_general": "The crystal is relaxed with density functional theory in a plane-wave PAW code, using r²SCAN+D4, with spin. That is r²SCAN, a meta-GGA functional, with the D4 correction for dispersion forces. DFT starts from a learned potential's guess (PET-MAD or PET-OMat) where that lies near the starting structure, and from the starting structure too where the guess goes far. A few collinear magnetic orders are tried wherever a moment survives, and the relaxation keeps the starting symmetry unless such an order lowers it. All this is at 0 K, for perfectly ordered crystals, without zero-point energy, spin–orbit coupling or a Hubbard U. D4 adds an attraction between pairs of atoms, whose strength goes by their elements, their numbers of neighbours and their estimated charges, and a term for triples. For many elements the pairs' strength can change abruptly with the number of neighbours, which put steps of up to 40 meV per atom in the energies of their measured crystals as we scaled the cells. Such steps turned up with Be, Na, Mg, K, Ca, Cr, Mn, Fe, Co, Ni, Rb, Sr, Tc, Ru, Pd, In, Sn, Cs, Ba, Eu, Re, Os, Tl and Pb, though seldom with some of them. Smaller ones, of up to about 7 meV per atom, also turned up with some of the other elements, most often Mo and W."}, "structure": {"cell": {"a": 6.105}, "sites": [["Ga", "4a", 0, 0, 0], ["Sb", "4c", 0.25, 0.25, 0.25]], "relaxed_in": "r²SCAN+D4", "starting_structure": "a calculated one from the Materials Project", "before_relaxation": {"space_group": "F-43m", "cell": {"a": 6.137}, "sites": [["Ga", "4a", 0, 0, 0], ["Sb", "4c", 0.25, 0.25, 0.25]]}}, "values": {"volume_Å3_per_atom": 28.44, "density_g_per_cm3": 5.59, "formation_energy_eV_per_atom": -0.214, "band_gap_eV": 0.51, "least_direct_gap_eV": 0.51, "magnetic_order": "none"}, "notes_on_the_results": {"notes": ["Relaxed GaSb: space group F-43m, 2 atoms in the primitive cell, 28.44 Å³ per atom, 5.59 g/cm³", "Neighbours: Ga has 4 Sb at 2.64 Å [tetrahedron]. Sb has 4 Ga at 2.64 Å [tetrahedron].", "Formation energy: −0.214 eV per atom, from α-Ga (space group Cmce) and rhombohedral Sb (space group R-3m).", "Magnetism: no moments survive from a start with parallel spins.", "Band gap (r²SCAN+D4): 0.51 eV, direct, at Γ."]}, "run_times": {"this_calculation": ["r²SCAN+D4 single point, 2 runs (2 atoms): 3 s (9×9×9 k-mesh) and 6 s (6×6×6 k-mesh, spin-polarised) on 4 vCPUs (Intel Xeon).", "r²SCAN+D4 relaxation (2 atoms, 7×7×7 k-mesh, 4 steps): 9 s on 4 vCPUs (Intel Xeon).", "r²SCAN+D4 single point with band energies, 2 runs (2 atoms, 7×7×7 k-mesh): 2 s (bands at 9 k-points) and 5 s (bands at 83 k-points) on 4 vCPUs (Intel Xeon).", "Together these used 1.7 vCPU-minutes."]}}